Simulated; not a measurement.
{"formula": "Y2CBr2", "space_group": "R-3m", "property": "Bader charges", "method": {"name": "r²SCAN+rVV10, with Bader's analysis of the density", "program": "our DFT code", "known_error": "In our tests on over 100 crystals, our DFT code's and VASP's mean charges of an element differed by 0.01 e in the median, and by about 0.3 e at most, in perchlorates, where our DFT code's match a calculation with all the electrons."}, "notes": ["A Bader charge is not an oxidation state: in a salt it's usually smaller, and in an alloy it also counts how the atoms share the space.", "Our own script averages the atoms' charges, and gives any maximum of the density on a bond between two like atoms of a non-metal or metalloid to those atoms.", "The remaining notes are on the crystal's structure and ground state.", "The gap in r²SCAN+rVV10 is typically 20 to 30% too narrow, by our tests."], "structure": {"cell": {"a": 3.75, "c": 29.093}, "sites": [["Y", "6c", 0, 0, 0.3791], ["C", "3a", 0, 0, 0], ["Br", "6c", 0, 0, 0.2216]], "relaxed_in": "r²SCAN+rVV10", "starting_structure": "a calculated one from the Materials Cloud three-dimensional crystals database, as copied in the data set Massive Atomic Diversity"}, "values": {"mean_charges_e": {"Y": 1.89, "C": -2.31, "Br": -0.73}, "mean_basin_volumes_Å3": {"Y": 14.4, "C": 21.5, "Br": 33.9}}, "ground_state": {"method": "r²SCAN+rVV10", "program": "our DFT code", "energy_above_hull_meV_per_atom": 0, "magnetic_order": "none"}, "run_times": {"this_property": ["Our DFT code, r²SCAN+rVV10 single point with Bader charges (5 atoms, 432 k-points): 7 s on 4 vCPUs (AMD EPYC)."]}}